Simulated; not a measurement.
{"step": "CCHCHCHCCHO* → CCCHCHCCHO* + H*", "face": "Mo(111)", "about": "Part of a network of reactions for the thermal atomic layer deposition of Mo on itself. The slab was cut from the crystal at rev-vdW-DF2's lattice (a = 3.149 Å), and is 9.7 Å thick, with its lowest 50% of atoms held. In rev-vdW-DF2 its surface energy is 8% above that of the lowest face that was tried, (110). In rev-vdW-DF2's tests of this slab with Cl, CO and an adatom, a finer k-mesh than the energies' moved an energy of adsorption by up to 0.03 eV (1.5%), a wider cell (where the site was the same) by 0.010 eV (0.6%), and more held layers by 0.06 eV (3.7%), where the percentages are of those energies' mean size.", "method": "Plane-wave PAW DFT in our DFT code. rev-vdW-DF2 made the structures and vibrations, from starts that learned potentials proposed, and r²SCAN+rVV10, optB88-vdW and RPBE are single points on those structures. optB88-vdW is close kin to rev-vdW-DF2, so their agreement shows little, and RPBE has no dispersion, so it binds large fragments too weakly. A star marks what is adsorbed. Each fragment is alone in its cell on a clean face, where a film that grows is crowded and rough. Energies are electronic, with no zero-point energy unless they say so. The slab is Mo84, with its lowest 42 atoms held, in a cell of 1.20 nm² by 27.5 Å, with a dipole correction. Its k-mesh is 2×2 shifted for structures and 3×3 shifted for energies, which are extrapolated from a Gaussian smearing of 0.2 eV. Each energy had a search for lower electronic states. rev-vdW-DF2's also tested for a magnet, and the other methods have spin only where it found one. Wavenumbers are with the slab held still, so by the reduced mass the stretch of a bond to one of its atoms is too low, by up to about half where that atom is much the lighter. Reactants and products are each at their lowest found, and apart, from runs that aren't among those timed here. Atoms count as bonded within 1.22 times the sum of their covalent radii plus 0.1 Å, and hollows of different stacking aren't told apart.", "search": "The learned potential PET-MAD began 18 scans and 40 guesses with the bonds half made, and refined the lowest, which it also tried at 24 other places. Another learned potential climbed from 32 copies of the lowest tops. DFT tried 2 of the lowest paths, and a lower one may exist. Moves between sites and conformers are taken to be faster than the step. One calculator jumped between all these structures, which is the likely cause of any warning on its trajectory's energy.", "known_errors": ["Against 15 barriers of small molecules on Ru, Rh, Ir and NiAl, derived from measurements (three are those of functionals that match molecular beams, one of them RPBE), the mean absolute error was 0.41 eV (46% of the mean size) in rev-vdW-DF2, 0.50 (55%) in r²SCAN+rVV10, 0.35 (39%) in optB88-vdW and 0.16 (18%) in RPBE. On average rev-vdW-DF2 put the 7 from the gas 0.56 eV (77%) too low, the 5 splittings on the surface 0.29 eV (31%) too low and the 3 recombinations 0.28 eV (22%) too high. In rev-vdW-DF2, 29 differences between them of over 0.2 eV (0.87 on average) were 58% off, and 86% had the right sign. So rev-vdW-DF2 missed our pass mark (0.2 eV and 25%, with differences under 50% off and 85% right in sign). RPBE met it. Trends between faces are barely tested. No measured case had a halogen, a precursor or a large ligand, or was on Mo or a silicide.", "A random 162 steps were searched again on PET-MAD alone, about three times as hard and from another seed. In rev-vdW-DF2 its top was over 0.1 eV lower (about 14% of a typical barrier) in 24, and that much higher in 11. Only 10 of the lower ones were converged saddles that lead to the products, and those were at most 0.5 eV lower.", "As a test of the program alone, VASP made r²SCAN+rVV10 single points on the same structures for 1099 steps of smaller fragments without spin. Its barriers differed from our DFT code's by a mean 0.004 eV (0.6% of their mean size), and by at most 0.03."], "outcome": "The top is a saddle that was converged on DFT's forces, with a negative curvature along its mode. DFT relaxations from its two sides gave the structures before and after it. Those could stop at 0.05 eV/Å, so either may be a shelf and no true minimum.", "top_above_the_reactants_eV": {"rev-vdW-DF2": 0.26, "r²SCAN+rVV10": 0.24, "optB88-vdW": 0.33, "RPBE": 0.3, "range": "0.09 eV, 32% of their mean size (0.09 eV without RPBE)"}, "reaction_energy_eV": {"rev-vdW-DF2": -0.7, "r²SCAN+rVV10": -0.74, "optB88-vdW": -0.62, "RPBE": -0.57, "range": "0.17 eV, 26% of their mean size (0.12 eV without RPBE)", "signs": "agree"}, "rates": {"about": "By transition-state theory, at kT/h over the highest in free energy of the top and the two sides, with no tunnelling, diffusion or count of equivalent paths. Where two fragments meet, a constant is per site, and is to be multiplied by both coverages. The adsorbate's atoms vibrate harmonically on a rigid slab, with imaginary modes and those under 50 cm⁻¹ raised to that, which understates the entropy of what is loosely bound.", "°C": [200, 300, 400], "forward": {"rev-vdW-DF2_zero_point_change_to_the_top_eV": -0.13, "rev-vdW-DF2_prefactor_over_the_top_at_300_°C_per_s": "6.2e+12", "log10_rate_constant_per_s": {"rev-vdW-DF2": [11.4, 11.7, 11.9], "r²SCAN+rVV10": [11.5, 11.8, 12.0], "optB88-vdW": [10.5, 11.0, 11.3], "RPBE": [10.9, 11.2, 11.5], "range": [1.0, 0.8, 0.7], "range_without_RPBE": [1.0, 0.8, 0.7]}}, "backward": {"rev-vdW-DF2_zero_point_change_to_the_top_eV": 0.02, "rev-vdW-DF2_prefactor_over_the_top_at_300_°C_per_s": "9.9e+12", "log10_rate_constant_per_s": {"rev-vdW-DF2": [2.7, 4.5, 5.8], "r²SCAN+rVV10": [2.3, 4.2, 5.5], "optB88-vdW": [2.6, 4.4, 5.7], "RPBE": [3.5, 5.2, 6.4], "range": [1.2, 1.0, 0.9], "range_without_RPBE": [0.4, 0.3, 0.3]}}}, "in_rev-vdW-DF2": {"apart": {"CCHCHCHCCHO*": "C to 4 Mo; C to 1 Mo (×2); H to 1 Mo; C to 2 Mo (×3); O to 1 Mo", "CCCHCHCCHO*": "C to 4 Mo (×2); C to 1 Mo (×3); C to 3 Mo; O to 2 Mo", "H*": "H to 2 Mo"}, "along_the_path": {"before": {"eV_against_the_top_on_the_structures_mesh": -0.27, "parting_C2–H3_Å": 1.14, "bonded": "C to 4 Mo; C to 1 Mo (×2); H to 1 Mo; C to 2 Mo (×3); O to 1 Mo"}, "top": {"eV_against_the_top_on_the_structures_mesh": 0.0, "parting_C2–H3_Å": 1.53, "bonded": "C to 4 Mo (×2); H to 2 Mo; C to 1 Mo (×2); C to 2 Mo (×2); O to 1 Mo"}, "after": {"eV_against_the_top_on_the_structures_mesh": -0.86, "parting_C2–H3_Å": 2.96, "bonded": "C to 4 Mo (×2); H to 3 Mo; C to 1 Mo (×2); C to 2 Mo (×2); O to 1 Mo"}}, "at_the_top": {"bonds_to_the_slab_Å": {"C1–Mo(s)": [2.09, 2.2, 2.22, 2.25], "C2–Mo(s)": [2.28, 2.54, 2.62, 2.62], "H3–Mo(s)": [1.9, 2.04], "C4–Mo(s)": [2.25], "C6–Mo(s)": [2.56], "C8–Mo(s)": [2.19, 2.22], "C9–Mo(s)": [2.4, 2.61], "O11–Mo(s)": [1.99]}, "own_bonds_Å": {"C1–C2": 1.41, "C2–C4": 1.44, "C4–C6": 1.43, "C6–C8": 1.44, "C8–C9": 1.44, "C9–O11": 1.35}, "bader_charge_e": -2.6, "bader_charges_e": {"C1": -0.85, "C2": -0.36, "C4": -0.16, "C6": -0.13, "C8": -0.43, "C9": 0.44, "O11": -1.07}, "work_function_eV": {"clean": 4.27, "with_it": 4.33}, "d_band_centre_of_the_bonded_atoms_when_clean_eV": -0.16, "largest_move_of_a_slab_atom_Å": 0.22, "wavenumbers_cm-1": "902i 144 174 202 226 272 294 334 373 423 467 482 531 553 648 673 747 805 855 874 925 991 1083 1157 1224 1268 1321 1365 1371 1418 2948 3007 3031", "structure_Å": "C1 0.00 0.00 0.51; C2 1.05 -0.81 0.97; H3 0.97 -2.33 1.11; C4 2.15 -0.48 1.84; H5 2.54 -1.23 2.54; C6 2.61 0.87 1.92; H7 3.48 1.05 2.56; C8 1.91 2.03 1.44; C9 2.58 3.30 1.58; H10 1.96 4.20 1.56; O11 3.84 3.47 2.03; Mo(s) 1.03 -0.14 -1.49; Mo(s) -1.68 0.35 -0.69; Mo(s) 0.15 2.16 0.13; Mo(s) -0.61 -2.09 0.08; Mo(s) 1.87 -2.66 -0.69; Mo(s) 3.51 -0.65 0.07; Mo(s) 2.76 1.88 -0.60; Mo(s) 4.47 3.78 0.17"}}, "run_times": ["a search for a fragment's poses with the learned potential PET-MAD (95 atoms): 568 s on 16 vCPUs (AMD EPYC).", "a search for a step's saddles with the learned potential PET-MAD (95 atoms): 481 s on 16 vCPUs (Intel Xeon).", "rev-vdW-DF2 search for a saddle and its ends in our DFT code, with the learned potential PET-MAD choosing the steps (95 atoms): 2,806 s on 16 vCPUs (AMD EPYC).", "rev-vdW-DF2 relaxation of a slab in our DFT code (84 atoms): 71 s on 16 vCPUs (Intel Xeon).", "rev-vdW-DF2 single point on a slab in our DFT code, with a search for lower electronic states, 3 runs (84 to 95 atoms): 73 to 723 s each on 16 vCPUs (AMD EPYC, Intel Xeon).", "r²SCAN+rVV10 single point on a slab in our DFT code, with a search for lower electronic states, 2 runs (84 to 95 atoms): 220 to 451 s each on 16 vCPUs (AMD EPYC, Intel Xeon).", "optB88-vdW single point on a slab in our DFT code, with a search for lower electronic states, 2 runs (84 to 95 atoms): 70 to 140 s each on 16 vCPUs (AMD EPYC, Intel Xeon).", "RPBE single point on a slab in our DFT code, with a search for lower electronic states, 2 runs (84 to 95 atoms): 80 to 146 s each on 16 vCPUs (AMD EPYC, Intel Xeon).", "searches for saddles and their ends with a learned potential, and not DFT (95 atoms): 29 s on one shared H100.", "rev-vdW-DF2 force constants of an adsorbate by finite differences in our DFT code, 2 runs (95 atoms): 1,368 to 2,699 s each on 16 vCPUs (AMD EPYC, Intel Xeon)."]}